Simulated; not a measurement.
{"formula": "SrPa4O10", "space_group": "I4/mmm", "property": "plasma frequency and Fermi velocity", "method": {"name": "r²SCAN", "program": "The DFT code and BoltzTraP2 26.3.1", "known_error": "In our tests on 28 metals, its plasma frequencies missed the measured ones by 13% in the median and were mostly too high, most of all in the magnets Fe and FeSn, at 1.7 and 2.6 times the measured."}, "notes": ["BoltzTraP2 interpolated the bands from 273 irreducible k-points. The sums over the Fermi surface are at 300 K, without spin–orbit coupling. The plasma frequency is Drude's, unscreened. All electrons are taken to have one mean free path λ, which isn't calculated. Correlations that make electrons heavier are left out.", "In reality an actinide's 5f bands are much changed by spin–orbit coupling and by correlation, which are left out, so these figures are only a rough guide wherever those bands reach the Fermi level.", "These are the figures of the magnetic order that is given, and can change much with that order.", "The remaining notes are on the crystal's structure and ground state.", "Few compounds of Pa have been made, so a missing competing phase is likelier than usual.", "A partly filled 5f shell has several states in r²SCAN, and a calculation can end in one that is up to 0.1 eV per atom above the lowest, with another gap and another ranking of the magnetic orders.", "r²SCAN can give a metal moments that are too large, or that the real one lacks, and can choose the wrong order."], "caution": "The crystal's structure or ground state is in some doubt; see the notes after the results.", "values": {"plasma_frequency_eV": 1.08, "rms_fermi_velocity_1e5_m_per_s": 1.4, "resistivity_times_mean_free_path_1e-16_ohm_m2": 63.8, "lowest_plasma_frequency_eV": 0.49, "highest_plasma_frequency_eV": 1.28, "resistivity_times_mean_free_path_along_best_axis_1e-16_ohm_m2": 46.0, "resistivity_times_mean_free_path_along_worst_axis_1e-16_ohm_m2": 283, "spin_polarisation_of_current_percent": 99}, "structure": {"cell": {"a": 3.843, "c": 27.85}, "sites": [["Sr", "2a", 0, 0, 0], ["Pa", "4e", 0, 0, 0.2001], ["Pa", "4e", 0, 0, 0.4012], ["O", "4d", 0, 0.5, 0.25], ["O", "8g", 0, 0.5, 0.0593], ["O", "8g", 0, 0.5, 0.1535]], "relaxed_in": "r²SCAN", "starting_structure": "a calculated one from the Alexandria database"}, "ground_state": {"method": "r²SCAN", "program": "dft", "energy_above_hull_meV_per_atom": 29, "magnetic_order": "ferromagnetic", "kind_of_order_is_decided_in_this_method": false}, "notes_on_the_results": {"notes": ["The plasma frequency is 1.28 eV in the ab plane and 0.49 along c, with a root mean square of 1.08.", "The resistivity times λ is 46.0 × 10⁻¹⁶ Ω m² in the ab plane and 283 along c, with a harmonic mean of 63.8.", "The mean plasma frequency is 1.08 eV for the majority spin and 0.08 eV for the minority spin, which add in squares. In these sums the two spins have 0.30 and 0.01 states per eV and atom, with root-mean-square velocities of 1.43 and 0.48 × 10⁵ m/s. With one relaxation time, the current's spin polarisation is 99%, in favour of the majority spin.", "The remaining notes are on the crystal's structure and ground state.", "Another structure of this formula, one built by analogy with a form of MgPa₄O₁₀, in space group I4/m, lies 25 meV per atom below the crystal.", "The ground state's moments on protactinium are the spins alone, without the orbital moments that spin–orbit coupling brings. The real moments on protactinium, and their order, may be quite different, or they may vanish.", "The magnetic order is undecided, since the lowest states are too close to rank with confidence.", "The ground state's Fermi level lies about 0.5 eV above a gap of about 2.3 eV, with 2 electrons between them for every 15 atoms. r²SCAN puts the filled 5f levels of protactinium too high and the empty ones too low, which can close a gap, and then makes its magnetic order unreliable. Such salts are usually insulators, so the real crystal may well have a gap.", "Spin–orbit coupling takes the ground state's density of states at the Fermi level from 0.34 to 0.66 per eV per atom. So large a change may come from a sharp peak, and is then unreliable.", "Spin–orbit coupling takes the ground state's largest spin moment from 0.54 to 0.35 μB."]}, "run_times": {"this_property": ["r²SCAN single point with band energies, 5 runs (15 atoms, 484 k-points, spin-polarised): from 29 s (bands at 119 k-points) to 88 s (bands at 320 k-points) on 16 vCPUs (Intel Xeon), summing to 4.7 min.", "BoltzTraP2, band interpolation and Boltzmann transport, 3 runs (15 atoms, 15 bands): from 5 s (51 irreducible k-points) to 7 s (119 irreducible k-points) on 4 vCPUs (Intel Xeon), summing to 18 s.", "Together these used 77 vCPU-minutes."]}}